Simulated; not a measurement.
{"formula": "CaZnO2", "space_group": "P3_121", "property": "Pockels effect", "method": {"name": "r²SCAN perturbation theory for χ⁽²⁾, the Raman tensors, the Born charges and the vibrations at Γ, in a clamped cell at 0 K and at low optical frequency", "program": "The DFT code, with our own scripts for combining those by Veithen, Gonze and Ghosez's formula", "known_error": "The error of these figures isn't known, since our tests against measurement counted no such run."}, "notes": ["A direction in square brackets is a lattice vector's.", "r²SCAN can make the gap of an oxide of Zn far too narrow and the electrons' response too large, as in our tests it made ZnO's d₃₃ three times what Zu et al. (arXiv:2304.14532) measured.", "The remaining notes are on the crystal's structure and ground state.", "The gap in r²SCAN is typically 20 to 30% too narrow, by our tests."], "caution": "The crystal's structure or ground state is in some doubt; see the notes after the results.", "values": {"largest_r_pm_per_V": null, "largest_n3r_pm_per_V": null, "largest_n3r_over_the_permittivity_along_the_field_pm_per_V": null}, "structure": {"cell": {"a": 5.466, "c": 6.373}, "sites": [["Ca", "3a", 0.355, 0, "1/3"], ["Zn", "3b", 0.395, 0, "5/6"], ["O", "6c", 0.0662, 0.6669, 0.9332]], "relaxed_in": "r²SCAN", "starting_structure": "a calculated one from the Alexandria database"}, "ground_state": {"method": "r²SCAN", "program": "dft", "energy_above_hull_meV_per_atom": 92, "magnetic_order": "none"}, "notes_on_the_results": {"notes": ["This run failed a check, so its figures are only in these notes, as calculated, and aren't given as values. A polar vibration, at 24 cm⁻¹, is too near zero to tell whether the crystal would distort, since for such a vibration a real frequency under 24 cm⁻¹ can't be told from an imaginary one. That vibration's kinetic energy is 46% Ca, 29% O and 25% Zn. The polar vibrations' springs are so weak, above all that of the one at 24 cm⁻¹, that an error of 0.06 eV/Å² in the force constants could change the result by more than a quarter.", "The electrons' response keeps r²SCAN's own gap, which is about 2.9 eV on its k-mesh, though a mesh can miss the band edges. The cell is clamped, as above its acoustic resonances, so the part that a piezoelectric strain adds is left out.", "r in pm/V, with its electrons' and its ions' parts in brackets, and x along a and z along c: r₁₁ = −2.64 (−0.64, −1.99), r₄₁ = +0.54 (0.00, +0.54), and symmetry gives the rest.", "The largest coefficient for any polarisation of the light and direction of the field is 2.74 pm/V, for light polarised at θ = 79° from z and φ = −30° from x, and a field along [110]. The clamped permittivity along that field is 53.9.", "Of that coefficient, taken as positive, the electrons give +0.62 pm/V and the ions +2.12. The ions' largest parts come from the vibrations at 24 cm⁻¹ (+1.18 pm/V, with its kinetic energy 46% on Ca, 29% on O and 25% on Zn) and 340 cm⁻¹ (+0.92 pm/V, with 76% on O, 13% on Ca and 11% on Zn). With the force constants stiffer by an assumed error of 0.06 eV/Å², the largest r would be about 2.15 pm/V. With them as much softer, it could change far more.", "The electrons' refractive index n at low frequency is 1.903 for light polarised across c and 1.909 along it. A field E changes the refractive index n by −n³rE/2.", "The product n³r reaches 18.9 pm/V, for about the same light and field as r.", "The ratio of n³r to the clamped permittivity along the field reaches 0.43 pm/V, for light polarised at θ = 79° from z and φ = −30° from x, and a field at θ = 31° from z and φ = 60° from x. There n is 1.904, the clamped permittivity is 23.0, and r is 1.43 pm/V, of which the electrons give +0.32 pm/V and the ions +1.11. The ions' largest parts come from the vibrations at 24 cm⁻¹ (+0.62 pm/V, with its kinetic energy 46% on Ca, 29% on O and 25% on Zn) and 340 cm⁻¹ (+0.48 pm/V, with 76% on O, 13% on Ca and 11% on Zn). With the force constants stiffer by an assumed error of 0.06 eV/Å², the r in the largest n³r over the permittivity would be about 1.12 pm/V. With them as much softer, it could change far more.", "The remaining notes are on the crystal's structure and ground state.", "Another structure of this formula, one built by analogy with a form of SrZnO₂, in space group Pnma, lies 58 meV per atom below the crystal."]}, "run_times": {"this_property": ["r²SCAN DFPT Raman tensors and χ⁽²⁾ with their ground state (12 atoms, 100 k-points, further k-points of its own for the field's response): 55 s on 16 vCPUs (Intel Xeon).", "r²SCAN DFPT Γ-point phonons, permittivity and Born charges with their ground state (12 atoms, 5×5×5 k-mesh, further k-points of its own for the field's response): 44 s on 16 vCPUs (Intel Xeon).", "Together these used 26 vCPU-minutes."]}}